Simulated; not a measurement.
{"subject": "A step of wet etching: the Si–O bond of Si(OH)₃–OZr(OH)₃, attacked in water by HF with H₃O⁺, with 3 further water molecules", "context": "The cluster is a free molecule that stands for one site of a silicate of Zr, with no lattice to hold it. A metal starts with at most four neighbours here, fewer than it has in many solids, and so may react far more easily than its film. Its levels include its uptake of water, which is taken to be fast, so they aren't like for like with a nonmetal's. It can take up only the case's own few waters, which it shares with any second metal, so it may still have too few. The etchant is met in acidified HF. Clusters and etchants are crossed systematically, so this needn't be a workable etch, and one step's rate isn't a film's etch rate.", "cluster_smiles": "[OH][Zr]([OH])([OH])[O:2][Si:1](O)(O)O", "etchant_smiles": "[FH:3].[OH3+]", "numbered_atoms": "1 is the centre, 2 leaves it, and 3 or an atom like it attacks. Protons on N, O, S and halogens are free to move, so the names are of the starting forms.", "total_charge": 1, "method": {"search": "A learned potential (OrbMol-v2), with a correction for the solvent that we fitted to DFT, searched at random for the complexes, intermediates and saddles, with protons passing directly or by way of the other molecules. It kept only paths on which the named etchant breaks the named bond, though a water may bind the centre too, and which leave the cluster's other bonds whole. So an attack by another of the molecules, on another bond or on a capping group may be faster. It also left out structures with a further bridge to a metal, which can be much lower. Most of that search ran on a quicker network that we taught to copy the potential, which then refined the lowest. A second search tried more of the waters on each metal, and other ways of sharing them and their protons, at the minima and saddles of the likelier paths, and a third did so again at those that then seemed to decide the barrier. DFT converged those that seemed clearly lower, and ωB97M-V chose among them. B3LYP-D4 binds each of a metal's ligands about 10 kJ/mol more weakly than ωB97M-V. That, and its liking for H₃O⁺, were then allowed for in choosing those forms, the paths and the side wells. All structures are closed shells, so no path by way of radicals, or of the solid's own electrons and holes, was searched.", "structures_and_vibrations": "B3LYP-D4 in PySCF, in a C-PCM continuum of water with SMD's radii (but at least 2 Å for metals), then converged the lowest candidates, followed each saddle downhill to both its ends by relaxations in short steps, and gave the vibrations, by differences of its forces. Its basis is def2-SVP on H to F, and def2-TZVP on heavier atoms without the main groups' f functions, with diffuse functions on N, chalcogens and halogens. Every structure, vibration and energy here is from DFT or beyond. ", "energies": "Final energies are single points by PySCF, in the def2-TZVPD basis with density fitting, in SMD's continuum of water at 25 °C, with SMD18's radii for Br and I and at least 2 Å for each metal. Elements past Kr have def2's scalar-relativistic core potentials, and there is no other relativity, no spin–orbit coupling and no counterpoise correction. The second continuum is C-PCM, with 1.2 times the van der Waals radii (1.32 Å for H, and at least 2.4 Å for metals) and no surface tensions. The values in a vacuum are on the same structures. There most ions with two or more negative charges don't bind their last electrons, which only the basis holds in. CCSD(T) is a composite estimate of its basis limit in a vacuum, with ωB97M-V's solvation energy added: Hartree–Fock in quadruple zeta, MP2's correlation extrapolated from triple and quadruple zeta (both by PySCF), and Psi4's DLPNO-CCSD(T) less its local MP2 in triple zeta, with its normal cut-offs, but for a tight one on pairs and looser ones on triples. The bases are jun-cc-pV(n+d)Z for H, B to F and Al to Cl, cc-pwCVnZ for the d block, and aug-cc-pwCVnZ less its highest diffuse shell for the heavier p block, with core potentials from Cu on. The d block's outer cores and the heavier p block's d shells are correlated, and other cores are frozen. On 14 small reactions of ours, the local approximation was 0.014 eV (0.6% of their mean size) from canonical CCSD(T) on average, and at most 0.04 eV (3%), and bound every complex a little too weakly.", "charges_and_bond_orders": "Charges, Wiberg's bond orders (both in intrinsic atomic orbitals) and frontier levels are ωB97M-V's in SMD. Atoms are numbered by their lines in that point's own structure, and angles are in degrees.", "free_energies": "A free energy adds to each method's energy the zero-point and thermal terms of a rigid rotor and harmonic oscillator, with Grimme's free-rotor entropy for soft modes, at 1 mol/L. Each state is the lowest arrangement that was found for it, with no symmetry number or entropy of conformers, so values are for one bond. Changes of conformer and of hydrogen bonds, the moves of protons away from an intermediate's centre or within the reactants' and products' complexes, and a metal's uptake of water are all taken to be fast.", "barriers_and_rates": "The barrier is the largest rise in free energy along the path, from the separate reactants, their complex, or any intermediate that is reached before that rise's top. B3LYP-D4, with estimated thermal terms, judges which minima off the path are so reached. But where such a minimum seemed deep enough to raise the barrier, and its way in lay within about 30 kJ/mol of that top, ωB97M-V at 25 °C settles it for all methods. Every method's barrier is along the path that is lowest by ωB97M-V, which needn't be its own lowest. Rates are Eyring's, with no tunnelling or recrossing. The continuum is that of pure water at 25 °C at every temperature, which is a rough stand-in for a hot or concentrated bath, and its own entropy is counted in the energy. Bringing molecules together costs a gas's entropy here, so a barrier from the separate reactants probably grows too fast with temperature, by roughly 15 kJ/mol in 100 K, and these rates give no reliable activation energy."}, "known_errors": "These calculations missed their check against measurements, in every method. On 31 measured rates of molecules in water, ωB97M-V's barriers are 13 kJ/mol (17%) off on average, which is over a hundredfold in rate. It orders 49 of 53 clearly different pairs of molecules' rates rightly, but its differences are about as far off as the measured ones are large. Against 19 etch rates of Si, Ge and their compounds, each taken as one site's barrier, it's 27 kJ/mol (30%) off, and orders only 16 of 21 clear pairs rightly, so it doesn't predict selectivities. Its 22 activation energies are 30 kJ/mol (51%) too low on average. No molecule tested an oxidation, fluoride's attack on Si, or any bond of Si or Ge but Si–O, and nothing tested HfO₂, ZrO₂, a low-k film or any III–V compound but AlN. For Si–O bonds, ωB97M-V's barriers are 13 kJ/mol (19%) too high on average for four methylsiloxanes with H₃O⁺ and OH⁻, but 30 (30%) too low against six etch rates of silica. In our own tests, three new searches in place of the one, with an earlier and less thorough way of following them up, moved 102 barriers by 4 kJ/mol (6%) on average, 13 of them by over 10, and by at most 26. Converging and vibrating the structures again in a triple-zeta basis on every atom moved 21 smaller cases' barriers by 1.2 kJ/mol (1.4%) on average, and by at most 4. The forces leave out the grid's response. Adding it, on a finer grid, moved 34 structures' free energies by 0.3 kJ/mol on average (0.4% of a typical barrier), and by at most 3.", "separate_reactants": {"about": "The zero of every level is the cluster alone at 1 mol/L, and the etchant together with its waters at 1 mol/L, each in the continuum. That leaves out the coming together of HF and H₃O⁺ from a dilute bath, whose free energy is +21 kJ/mol by ωB97M-V at 1 mol/L, from three waters round each. Its metal has taken up no more water there, so the other levels include any that it then binds.", "cluster": {"centre": "Si2", "centre's_charge": 1.95, "centre's_neighbours": [{"atoms": "Si2–O5", "group": "O(Zr), which leaves", "length_ang": 1.606, "bond_order": 0.8, "charge": -0.96, "hydrogen_bonds_accepted": 0}, {"atoms": "Si2–O1", "group": "OH", "length_ang": 1.646, "bond_order": 0.73, "charge": -0.92, "hydrogen_bonds_accepted": 0, "angle_from_the_leaving_atom": 112}, {"atoms": "Si2–O3", "group": "OH", "length_ang": 1.641, "bond_order": 0.73, "charge": -0.93, "hydrogen_bonds_accepted": 0, "angle_from_the_leaving_atom": 114}, {"atoms": "Si2–O4", "group": "OH", "length_ang": 1.641, "bond_order": 0.73, "charge": -0.92, "hydrogen_bonds_accepted": 0, "angle_from_the_leaving_atom": 107}], "highest_filled_eV": -11.077, "lowest_empty_eV": 0.472, "imaginary_modes_counted_as_real_per_cm": ["19i"]}, "etchant_with_its_waters": {"molecules": "HF + H₃O⁺ + 3 H₂O", "highest_filled_eV": -12.274, "imaginary_modes_counted_as_real_per_cm": ["30i"]}}, "mechanism": "associative: the centre takes a new group, and the bond breaks afterwards", "lowest_path_found": [{"point": "the reactants' complex", "molecules": "SiZrH₁₂O₉²⁺ + F⁻ + 2 H₂O", "free_energy_at_25_C_kJ_per_mol": {"ωB97M-V": -83.6, "PBE0-D3(BJ)": -67.6, "r²SCAN-D4": -78.4, "LC-ωPBE-D3(BJ)": -77.7, "ωB97M-V in C-PCM": -93.0}, "energy_without_thermal_terms_by_ωB97M-V_kJ_per_mol": -174.1, "centre": "Si6", "centre's_charge": 1.93, "centre's_neighbours": [{"atoms": "Si6–O5", "group": "O(Zr), which leaves", "length_ang": 1.626, "bond_order": 0.75, "charge": -0.91, "hydrogen_bonds_accepted": 0}, {"atoms": "Si6–O7", "group": "OH", "length_ang": 1.651, "bond_order": 0.7, "charge": -0.91, "hydrogen_bonds_accepted": 1, "angle_from_the_leaving_atom": 109}, {"atoms": "Si6–O8", "group": "OH", "length_ang": 1.634, "bond_order": 0.76, "charge": -0.91, "hydrogen_bonds_accepted": 0, "angle_from_the_leaving_atom": 113}, {"atoms": "Si6–O9", "group": "OH", "length_ang": 1.632, "bond_order": 0.77, "charge": -0.95, "hydrogen_bonds_accepted": 0, "angle_from_the_leaving_atom": 110}]}, {"point": "saddle 1", "what": "Between the two ends of its descents, Si6–F10 forms.", "unstable_mode_per_cm": "176i", "that_mode_mostly_changes": ["Si6–F10"], "free_energy_at_25_C_kJ_per_mol": {"ωB97M-V": -44.8, "PBE0-D3(BJ)": -23.0, "r²SCAN-D4": -37.2, "LC-ωPBE-D3(BJ)": -35.0, "ωB97M-V in C-PCM": -55.8}, "energy_without_thermal_terms_by_ωB97M-V_kJ_per_mol": -142.9, "centre": "Si6", "centre's_charge": 1.9, "centre's_neighbours": [{"atoms": "Si6–O5", "group": "O(Zr), which leaves", "length_ang": 1.634, "bond_order": 0.72, "charge": -0.88, "hydrogen_bonds_accepted": 0}, {"atoms": "Si6–O7", "group": "OH", "length_ang": 1.651, "bond_order": 0.74, "charge": -0.91, "hydrogen_bonds_accepted": 0, "angle_from_the_leaving_atom": 119}, {"atoms": "Si6–O8", "group": "OH", "length_ang": 1.668, "bond_order": 0.69, "charge": -0.89, "hydrogen_bonds_accepted": 1, "angle_from_the_leaving_atom": 117}, {"atoms": "Si6–O9", "group": "OH", "length_ang": 1.697, "bond_order": 0.62, "charge": -0.9, "hydrogen_bonds_accepted": 1, "angle_from_the_leaving_atom": 97}, {"atoms": "Si6–F10", "group": "F", "length_ang": 2.159, "bond_order": 0.23, "charge": -0.67, "hydrogen_bonds_accepted": 1, "angle_from_the_leaving_atom": 84}]}, {"point": "intermediate 1", "what": "an adduct", "molecules": "SiZrH₁₂O₉F⁺ + 2 H₂O", "free_energy_at_25_C_kJ_per_mol": {"ωB97M-V": -57.3, "PBE0-D3(BJ)": -33.8, "r²SCAN-D4": -47.0, "LC-ωPBE-D3(BJ)": -46.9, "ωB97M-V in C-PCM": -71.5}, "energy_without_thermal_terms_by_ωB97M-V_kJ_per_mol": -161.5, "centre": "Si6", "centre's_charge": 1.9, "centre's_neighbours": [{"atoms": "Si6–O5", "group": "O(Zr), which leaves", "length_ang": 1.736, "bond_order": 0.57, "charge": -0.87, "hydrogen_bonds_accepted": 0}, {"atoms": "Si6–O7", "group": "OH", "length_ang": 1.698, "bond_order": 0.65, "charge": -0.88, "hydrogen_bonds_accepted": 1, "angle_from_the_leaving_atom": 90}, {"atoms": "Si6–O8", "group": "OH", "length_ang": 1.713, "bond_order": 0.62, "charge": -0.86, "hydrogen_bonds_accepted": 2, "angle_from_the_leaving_atom": 89}, {"atoms": "Si6–O9", "group": "OH", "length_ang": 1.677, "bond_order": 0.7, "charge": -0.92, "hydrogen_bonds_accepted": 0, "angle_from_the_leaving_atom": 93}, {"atoms": "Si6–F10", "group": "F", "length_ang": 1.725, "bond_order": 0.48, "charge": -0.66, "hydrogen_bonds_accepted": 0, "angle_from_the_leaving_atom": 178}]}, {"point": "saddle 2", "what": "Between the two ends of its descents, H18 moves from O3 to O11, H25 moves from O11 to O12 and H26 moves from O12 to O5.", "unstable_mode_per_cm": "529i", "that_mode_mostly_changes": ["O11–H25", "O12–H25"], "free_energy_at_25_C_kJ_per_mol": {"ωB97M-V": -35.2, "PBE0-D3(BJ)": -18.2, "r²SCAN-D4": -36.0, "LC-ωPBE-D3(BJ)": -29.5, "ωB97M-V in C-PCM": -50.6}, "energy_without_thermal_terms_by_ωB97M-V_kJ_per_mol": -122.6, "centre": "Si6", "centre's_charge": 1.9, "centre's_neighbours": [{"atoms": "Si6–O5", "group": "O(Zr), which leaves", "length_ang": 1.734, "bond_order": 0.57, "charge": -0.91, "hydrogen_bonds_accepted": 1}, {"atoms": "Si6–O7", "group": "OH", "length_ang": 1.676, "bond_order": 0.7, "charge": -0.92, "hydrogen_bonds_accepted": 0, "angle_from_the_leaving_atom": 92}, {"atoms": "Si6–O8", "group": "OH", "length_ang": 1.699, "bond_order": 0.64, "charge": -0.88, "hydrogen_bonds_accepted": 1, "angle_from_the_leaving_atom": 91}, {"atoms": "Si6–O9", "group": "OH", "length_ang": 1.7, "bond_order": 0.64, "charge": -0.87, "hydrogen_bonds_accepted": 1, "angle_from_the_leaving_atom": 91}, {"atoms": "Si6–F10", "group": "F", "length_ang": 1.757, "bond_order": 0.47, "charge": -0.67, "hydrogen_bonds_accepted": 0, "angle_from_the_leaving_atom": 179}], "other_changing_bonds": [{"atoms": "O3–H18", "length_ang": 1.563, "bond_order": 0.17}, {"atoms": "O5–H26", "length_ang": 1.616, "bond_order": 0.13}, {"atoms": "O11–H18", "length_ang": 1.022, "bond_order": 0.66}, {"atoms": "O11–H25", "length_ang": 1.23, "bond_order": 0.4}, {"atoms": "O12–H25", "length_ang": 1.189, "bond_order": 0.44}], "other_imaginary_modes_counted_as_real_per_cm": ["54i"]}, {"point": "intermediate 2", "what": "an adduct", "molecules": "SiZrH₁₂O₉F⁺ + 2 H₂O", "free_energy_at_25_C_kJ_per_mol": {"ωB97M-V": -68.2, "PBE0-D3(BJ)": -43.8, "r²SCAN-D4": -56.5, "LC-ωPBE-D3(BJ)": -58.9, "ωB97M-V in C-PCM": -86.6}, "energy_without_thermal_terms_by_ωB97M-V_kJ_per_mol": -168.6, "centre": "Si6", "centre's_charge": 1.93, "centre's_neighbours": [{"atoms": "Si6–O5", "group": "OH(Zr), which leaves", "length_ang": 1.805, "bond_order": 0.47, "charge": -0.84, "hydrogen_bonds_accepted": 0}, {"atoms": "Si6–O7", "group": "OH", "length_ang": 1.665, "bond_order": 0.72, "charge": -0.92, "hydrogen_bonds_accepted": 0, "angle_from_the_leaving_atom": 88}, {"atoms": "Si6–O8", "group": "OH", "length_ang": 1.682, "bond_order": 0.67, "charge": -0.87, "hydrogen_bonds_accepted": 1, "angle_from_the_leaving_atom": 88}, {"atoms": "Si6–O9", "group": "OH", "length_ang": 1.694, "bond_order": 0.64, "charge": -0.85, "hydrogen_bonds_accepted": 2, "angle_from_the_leaving_atom": 88}, {"atoms": "Si6–F10", "group": "F", "length_ang": 1.712, "bond_order": 0.51, "charge": -0.65, "hydrogen_bonds_accepted": 0, "angle_from_the_leaving_atom": 179}]}, {"point": "saddle 3", "what": "Between the two ends of its descents, Si6–O5 breaks.", "unstable_mode_per_cm": "158i", "that_mode_mostly_changes": ["O5–Si6"], "free_energy_at_25_C_kJ_per_mol": {"ωB97M-V": -46.9, "PBE0-D3(BJ)": -19.6, "r²SCAN-D4": -33.5, "LC-ωPBE-D3(BJ)": -32.4, "ωB97M-V in C-PCM": -57.6}, "energy_without_thermal_terms_by_ωB97M-V_kJ_per_mol": -143.0, "centre": "Si6", "centre's_charge": 1.95, "centre's_neighbours": [{"atoms": "Si6–O5", "group": "OH(Zr), which leaves", "length_ang": 2.289, "bond_order": 0.22, "charge": -0.81, "hydrogen_bonds_accepted": 0}, {"atoms": "Si6–O7", "group": "OH", "length_ang": 1.627, "bond_order": 0.78, "charge": -0.92, "hydrogen_bonds_accepted": 0, "angle_from_the_leaving_atom": 85}, {"atoms": "Si6–O8", "group": "OH", "length_ang": 1.64, "bond_order": 0.75, "charge": -0.91, "hydrogen_bonds_accepted": 0, "angle_from_the_leaving_atom": 83}, {"atoms": "Si6–O9", "group": "OH", "length_ang": 1.673, "bond_order": 0.67, "charge": -0.86, "hydrogen_bonds_accepted": 2, "angle_from_the_leaving_atom": 80}, {"atoms": "Si6–F10", "group": "F", "length_ang": 1.643, "bond_order": 0.56, "charge": -0.62, "hydrogen_bonds_accepted": 0, "angle_from_the_leaving_atom": 177}], "other_imaginary_modes_counted_as_real_per_cm": ["50i"]}, {"point": "the products' complex", "molecules": "ZrH₉O₆⁺ + SiH₃O₃F + 2 H₂O", "free_energy_at_25_C_kJ_per_mol": {"ωB97M-V": -74.1, "PBE0-D3(BJ)": -53.9, "r²SCAN-D4": -63.5, "LC-ωPBE-D3(BJ)": -61.5, "ωB97M-V in C-PCM": -95.0}, "energy_without_thermal_terms_by_ωB97M-V_kJ_per_mol": -159.8, "centre": "Si6", "centre's_charge": 2.0, "centre's_neighbours": [{"atoms": "Si6–O5", "group": "OH(Zr), which leaves", "length_ang": 3.57, "bond_order": 0, "charge": -0.81, "hydrogen_bonds_accepted": 1}, {"atoms": "Si6–O7", "group": "OH", "length_ang": 1.618, "bond_order": 0.79, "charge": -0.94, "hydrogen_bonds_accepted": 0}, {"atoms": "Si6–O8", "group": "OH", "length_ang": 1.614, "bond_order": 0.79, "charge": -0.95, "hydrogen_bonds_accepted": 0}, {"atoms": "Si6–O9", "group": "OH", "length_ang": 1.647, "bond_order": 0.71, "charge": -0.89, "hydrogen_bonds_accepted": 1}, {"atoms": "Si6–F10", "group": "F", "length_ang": 1.603, "bond_order": 0.63, "charge": -0.58, "hydrogen_bonds_accepted": 0}]}], "barrier": {"at_25_C_kJ_per_mol": {"ωB97M-V": 48.4, "PBE0-D3(BJ)": 49.4, "r²SCAN-D4": 44.9, "LC-ωPBE-D3(BJ)": 48.2, "ωB97M-V in C-PCM": 42.4}, "range_over_the_methods_kJ_per_mol": 7.0, "that_range_as_percent_of_ωB97M-V's_barrier": 14, "by_ωB97M-V_it_runs": "from the reactants' complex to saddle 2", "its_parts_by_ωB97M-V_kJ_per_mol": {"energy_in_a_vacuum": -25.8, "the_continuum": 77.3, "zero_point_energy": -5.9, "thermal_enthalpy": -3.0, "minus_T_times_entropy": 5.9}, "the_same_rise_by_the_structures'_B3LYP-D4_kJ_per_mol": 65.5}, "rates": [{"celsius": 25, "barrier_by_ωB97M-V_kJ_per_mol": 48.4, "log10_of_the_rate_per_second_with_1_mol_per_L_of_etchant_with_its_parts_together": {"ωB97M-V": 4.3, "PBE0-D3(BJ)": 4.1, "r²SCAN-D4": 4.9, "LC-ωPBE-D3(BJ)": 4.3, "ωB97M-V in C-PCM": 5.4}}, {"celsius": 80, "barrier_by_ωB97M-V_kJ_per_mol": 49.6, "log10_of_the_rate_per_second_with_1_mol_per_L_of_etchant_with_its_parts_together": {"ωB97M-V": 5.5, "PBE0-D3(BJ)": 5.4, "r²SCAN-D4": 6.2, "LC-ωPBE-D3(BJ)": 5.6, "ωB97M-V in C-PCM": 6.4}}], "net_reaction": {"about": "That bond's reaction with the neutral reagent, between separate molecules in the continuum with no explicit water, each at 1 mol/L but for water, which is pure. Against eight measured equilibria, ωB97M-V's net reactions are 28 kJ/mol (109%) too favourable for the four in which HF replaces a borate's OH, and 6 (47%) off on average for the rest. Against the NBS tables (Wagman et al., J. Phys. Chem. Ref. Data 11, Suppl. 2, 1982), ωB97M-V in SMD hydrates a lone HF 14 kJ/mol (43%) too weakly, and a water 4 kJ/mol (16%) too strongly, which by itself makes the side with HF too high.", "smiles": "F + O[Si](O)(O)[O][Zr]([OH])([OH])[OH] >> O[Si](O)(O)F + [OH][Zr]([OH])([OH])[OH]", "free_energy_at_25_C_kJ_per_mol": {"ωB97M-V": -21.4, "PBE0-D3(BJ)": -19.5, "r²SCAN-D4": -25.3, "LC-ωPBE-D3(BJ)": -18.1, "CCSD(T)": -19.3, "ωB97M-V in C-PCM": -19.4}, "energy_without_thermal_terms_by_ωB97M-V_kJ_per_mol": -6.9}, "other_saddles_or_held_points": {"about": "These are the structures' own B3LYP-D4 energies, with no thermal terms, above the reactants' complex. None is on the paths above.", "list": [{"between": ["intermediate 1", "an adduct"], "is_a_saddle": true, "energy_kJ_per_mol": 44.7, "changing_bonds_ang": ["O–H 1.20", "O–H 1.21"]}, {"between": ["intermediate 2", "an adduct"], "is_a_saddle": true, "energy_kJ_per_mol": 56.3, "changing_bonds_ang": ["O–H 1.17", "O–H 1.23"]}, {"between": ["an adduct", "an adduct"], "is_a_saddle": true, "energy_kJ_per_mol": 75.9, "changing_bonds_ang": ["O–H 1.32", "O–H 1.03", "O–H 1.12", "O–H 1.56"]}, {"between": ["the reactants' complex", "intermediate 2"], "is_a_saddle": true, "energy_kJ_per_mol": 76.4, "changing_bonds_ang": ["Si–F 2.30"]}]}, "starts_in_the_search": 9902, "series": ["Si(OH)₃ bound to a metal through O, in which what changes is the group that leaves", "Si(OH)₃–OZr(OH)₃ with each etchant"], "structures_ang": {"the separate cluster": ["O 0.551 -0.863 -2.465", "Si 1.093 -1.087 -0.927", "O 0.850 -2.677 -0.603", "O 2.706 -0.822 -0.790", "O 0.374 -0.093 0.111", "Zr -0.959 0.975 1.136", "O -1.797 2.242 -0.129", "O -0.093 1.883 2.666", "O -2.342 -0.222 1.905", "H 0.480 0.044 -2.799", "H -1.749 3.208 -0.177", "H 3.302 -1.321 -1.368", "H -0.033 -3.050 -0.747", "H 0.793 2.274 2.696", "H -3.176 -0.490 1.492"], "the reactants' complex": ["O -0.657 -2.338 -0.407", "Zr 1.056 -1.090 0.082", "O 2.196 -2.233 1.168", "O 2.522 0.555 0.060", "O -0.081 -0.195 1.419", "Si -1.234 0.841 1.907", "O -1.260 2.139 0.886", "O -0.903 1.523 3.355", "O -2.673 0.073 1.962", "F -2.867 -1.310 -0.239", "O 1.366 2.872 0.218", "O -2.114 0.869 -1.420", "O 2.079 -2.103 -1.682", "O 0.382 0.117 -1.686", "H -1.623 -1.938 -0.347", "H 3.012 -2.751 1.138", "H 3.264 0.516 0.685", "H 0.418 2.691 0.423", "H -0.770 0.952 4.126", "H -0.571 0.445 -1.672", "H 0.934 0.837 -2.030", "H -0.619 -2.948 -1.160", "H 1.359 3.358 -0.622", "H -1.628 1.917 -0.001", "H -2.650 1.164 -2.171", "H -2.533 0.034 -1.067", "H 2.552 -2.948 -1.609", "H 1.770 -2.021 -2.600", "H -2.848 -0.520 1.179", "H 2.122 1.490 0.105"], "saddle 1": ["O 2.525 0.409 2.516", "Zr 1.427 0.436 0.522", "O 0.287 2.307 0.718", "O 1.970 -1.685 0.412", "O 0.441 0.007 -1.105", "Si -0.638 -0.848 -1.985", "O -0.205 -1.389 -3.483", "O -1.810 -1.685 -1.145", "O -1.601 0.467 -2.457", "F 0.532 -2.556 -1.372", "O -2.534 -0.153 1.083", "O -2.038 2.170 -0.421", "O 3.085 1.234 -0.146", "O -0.112 -0.236 2.017", "H 2.210 -0.046 3.315", "H 0.236 2.767 1.572", "H 2.059 -2.254 1.192", "H -1.079 -0.213 1.698", "H -1.479 -2.534 -0.812", "H -2.423 -0.753 0.310", "H 0.020 -1.082 2.474", "H 3.494 0.456 2.574", "H -2.511 2.977 -0.675", "H 0.348 -2.185 -3.443", "H -2.563 0.741 0.679", "H -0.635 2.328 0.292", "H 3.909 1.597 0.207", "H -1.925 1.626 -1.248", "H -2.386 0.258 -2.983", "H 1.397 -2.161 -0.306"], "intermediate 1": ["O 0.773 -0.735 -2.444", "Zr 0.160 -1.206 -0.369", "O -0.529 -2.981 -0.859", "O 2.231 -1.944 0.221", "O -1.344 -0.028 -0.328", "Si -2.043 1.426 0.312", "O -1.781 0.846 1.887", "O -0.793 2.330 -0.434", "O -3.503 1.195 -0.478", "F -2.681 2.890 0.966", "O 2.458 -1.271 2.818", "O 0.008 1.689 -3.002", "O 1.345 0.758 -0.061", "O -0.092 -1.168 1.839", "H 0.555 -1.365 -3.149", "H -1.341 -3.380 -1.199", "H 2.452 -2.870 0.033", "H 2.715 -1.921 3.492", "H -0.830 3.282 -0.257", "H 0.727 -1.124 2.388", "H -0.696 -0.402 2.069", "H 0.486 0.191 -2.751", "H 2.942 -0.459 3.040", "H -2.021 1.456 2.599", "H -0.354 1.977 -2.129", "H -0.738 1.737 -3.619", "H 2.170 0.936 -0.536", "H 0.735 1.526 -0.211", "H -3.508 0.379 -0.999", "H 2.497 -1.764 1.162"], "saddle 2": ["O -1.004 0.217 3.316", "Zr 0.019 0.048 1.270", "O 0.518 -1.880 1.718", "O -1.059 2.054 1.135", "O 0.164 0.177 -0.698", "Si -0.692 0.702 -2.112", "O 0.611 0.327 -3.096", "O -1.917 -0.439 -1.823", "O -0.876 2.257 -1.448", "F -1.590 1.248 -3.520", "O 2.664 -2.536 0.449", "O 2.572 -0.754 -1.181", "O -2.088 -0.718 0.755", "O 1.707 0.881 1.838", "H -1.209 -0.604 3.795", "H -0.125 -2.604 1.749", "H -0.702 2.793 1.653", "H 1.835 -2.345 1.015", "H -2.664 -0.386 -2.436", "H 3.434 -2.430 1.031", "H 2.330 1.596 1.657", "H -1.775 0.798 3.427", "H 2.619 -1.099 -2.088", "H 0.451 0.513 -4.032", "H 2.661 -1.646 -0.399", "H 1.641 -0.359 -1.074", "H -2.872 -0.320 1.165", "H -2.209 -0.672 -0.240", "H -1.408 2.859 -1.988", "H -1.033 2.322 0.165"], "intermediate 2": ["O 2.522 0.852 0.848", "Zr 1.563 -0.316 -0.759", "O 2.683 -1.917 -0.747", "O 2.360 0.725 -2.217", "O -0.112 1.140 -0.618", "Si -1.860 1.228 -0.177", "O -1.832 2.839 -0.598", "O -2.151 0.022 -1.313", "O -1.430 0.739 1.387", "F -3.515 1.286 0.256", "O -0.379 -3.491 -0.041", "O 0.835 1.864 2.540", "O 0.479 -1.122 1.081", "O -0.031 -1.439 -1.808", "H 1.905 1.293 1.529", "H 2.755 -2.836 -0.460", "H 2.266 1.591 -2.636", "H -1.266 -3.859 0.101", "H -3.059 -0.313 -1.346", "H -0.904 -0.950 -1.742", "H -0.186 -2.310 -1.363", "H 3.197 1.504 0.599", "H 0.222 -4.253 -0.015", "H -2.677 3.300 -0.494", "H 0.792 2.833 2.515", "H -0.028 1.554 2.178", "H 0.113 -2.020 0.894", "H -0.279 -0.551 1.365", "H -2.177 0.610 1.991", "H 0.196 1.998 -0.950"], "saddle 3": ["O 0.358 -1.348 2.843", "Zr -0.386 -0.570 1.209", "O -1.876 0.564 1.908", "O -1.718 -2.346 0.766", "O 0.812 1.074 0.891", "Si 0.290 3.112 -0.014", "O -1.037 3.031 0.925", "O 1.734 3.548 0.627", "O 0.293 2.165 -1.394", "F -0.023 4.554 -0.735", "O -0.467 -3.710 -1.169", "O 2.075 0.049 -1.916", "O -1.220 -0.083 -0.916", "O 1.047 -1.649 -0.157", "H 2.988 0.316 -1.728", "H -2.791 0.659 1.609", "H -1.993 -2.895 1.519", "H -0.817 -3.649 -2.073", "H 2.140 2.934 1.256", "H 0.670 -2.426 -0.634", "H 1.483 -1.058 -0.840", "H 0.914 -2.038 3.225", "H -0.228 -4.642 -1.045", "H -1.295 2.188 1.363", "H 1.532 0.852 -1.755", "H 1.721 0.858 0.626", "H -2.172 0.099 -0.967", "H -0.765 0.723 -1.262", "H 0.124 2.651 -2.218", "H -1.393 -2.962 0.055"], "the products' complex": ["O 1.097 -1.423 2.437", "Zr 0.446 -0.337 0.962", "O 0.225 1.507 1.783", "O -1.700 -0.741 1.721", "O 2.162 0.051 -0.043", "Si 1.471 3.450 -0.887", "O 1.316 3.663 0.709", "O 2.525 2.317 -1.343", "O 0.029 3.079 -1.592", "F 2.000 4.844 -1.477", "O -1.979 -3.408 1.283", "O -0.702 -1.527 -2.685", "O -0.676 0.474 -0.850", "O 0.045 -2.270 -0.166", "H -0.054 -1.541 -3.407", "H -0.502 1.742 2.378", "H -1.967 -1.692 1.649", "H -1.783 -4.024 2.007", "H 2.443 1.423 -0.887", "H -0.637 -2.843 0.261", "H -0.215 -2.177 -1.115", "H 1.233 -2.207 2.981", "H -2.764 -3.770 0.841", "H 0.900 2.887 1.198", "H -1.535 -1.837 -3.077", "H 3.009 -0.342 0.215", "H -0.493 1.388 -1.167", "H -0.737 -0.112 -1.643", "H -0.739 3.645 -1.416", "H -2.417 -0.219 1.328"]}, "run_times": ["search by a learned potential (OrbMol-v2) plus a model of solvation (30 atoms): 631 s on 32 vCPUs (Intel Xeon).", "convergence of saddles, with the descents to their ends, by B3LYP-D4 in C-PCM water, in PySCF, 7 runs (30 atoms): 642 to 1,226 s each on 16 vCPUs (AMD EPYC, Intel Xeon).", "relaxation of the lowest candidates by B3LYP-D4 in C-PCM water, in PySCF, 4 runs (30 atoms): 667 to 860 s each on 16 vCPUs (AMD EPYC, Intel Xeon).", "search by a learned potential (OrbMol-v2) plus a model of solvation, 5 runs (15 to 30 atoms): 178 to 2,750 s each on 16 vCPUs (AMD EPYC, Intel Xeon).", "vibrations by B3LYP-D4 in C-PCM water, in PySCF, 7 runs (30 atoms): 878 to 1,089 s each on 32 vCPUs (AMD EPYC, Intel Xeon).", "def2-TZVPD single points in PySCF, in four functionals in SMD water, and in ωB97M-V also in C-PCM and a vacuum, 9 runs (30 atoms): 849 to 1,173 s each on 8 vCPUs (AMD EPYC, Intel Xeon).", "relaxation of the lowest candidates by B3LYP-D4 in C-PCM water, in PySCF (15 atoms): 377 s on 8 vCPUs (Intel Xeon).", "vibrations by B3LYP-D4 in C-PCM water, in PySCF (15 atoms): 196 s on 16 vCPUs (AMD EPYC).", "relaxation of the lowest candidates by B3LYP-D4 in C-PCM water, in PySCF, 8 runs (2 to 15 atoms): 12 to 165 s each on 4 vCPUs (AMD EPYC, Intel Xeon).", "vibrations by B3LYP-D4 in C-PCM water, in PySCF, 4 runs (2 to 15 atoms): 7 to 311 s each on 4 vCPUs (AMD EPYC).", "search by a learned potential (OrbMol-v2) plus a model of solvation, 3 runs (2 to 9 atoms): 11 to 228 s each on 4 vCPUs (AMD EPYC).", "def2-TZVPD single points in PySCF, in four functionals in SMD water, and in ωB97M-V also in C-PCM and a vacuum, 5 runs (2 to 15 atoms): 11 to 393 s each on 4 vCPUs (AMD EPYC)."]}